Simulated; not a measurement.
{"formula": "C11H17F3N2O2", "space_group": "P-1", "property": "orbital make-up of the electronic states", "method": {"name": "r²SCAN+rVV10, with Löwdin's projections of the states", "program": "our DFT code", "known_error": "In our tests on 61 crystals, our DFT code and VASP agreed within 0.05 eV on a centre and 1 point on a share nine times in ten, but another choice of orbitals often changes a share by 10 to 60% of itself, and typically moves a centre by 0.1 eV, or by 0.3 for an early metal's d and 0.7 for a metal's p."}, "notes": ["Our DFT code projects the states on free atoms' orbitals, made orthogonal by Löwdin's method, and our own script averages over energy, so counts and shares are approximate.", "A shell's centre is the mean energy of the middle 80% of its filled states, over all its element's atoms, and its marks are the means around their 10% and 90% points. Its count includes its share of the bonds, so a formally empty shell has one too.", "Energies are from the valence-band top, and states are counted down to −12 eV. A shell may have gaps between its marks, so its centre is a mean and needn't be a level. Weight in a distant band can pull a mark far out, and the centre too.", "The shares of the highest filled and the lowest empty state are means over any states that are degenerate with them. Those within 0.3 eV can differ, since a flatter band nearby can outweigh that state.", "The rest of the states lies in shells that aren't named, such as most elements' outer s, or in no orbital, as between the atoms.", "The remaining notes are on the crystal's structure and ground state.", "In a crystal of molecules, the gap in r²SCAN+rVV10 was typically 35 to 45% narrower than by G₀W₀ in our tests."], "caution": "Some of these results are doubtful; see the notes after them.", "structure": {"cell": {"a": 7.013, "b": 8.238, "c": 11.05, "alpha": 87.43, "beta": 83.17, "gamma": 75.01}, "sites": [["C", "2i", 0.0591, 0.4295, 0.1635], ["C", "2i", 0.1587, 0.5969, 0.303], ["C", "2i", 0.254, 0.8865, 0.6436], ["C", "2i", 0.2649, 0.6107, 0.0871], ["C", "2i", 0.2663, 0.9663, 0.8559], ["C", "2i", 0.3187, 0.1857, 0.4082], ["C", "2i", 0.3292, 0.6491, 0.3497], ["C", "2i", 0.3648, 0.7903, 0.5339], ["C", "2i", 0.3803, 0.8552, 0.7497], ["C", "2i", 0.4231, 0.1015, 0.2903], ["C", "2i", 0.4309, 0.2385, 0.4895], ["H", "2i", 0.0246, 0.3494, 0.2397], ["H", "2i", 0.0768, 0.4729, 0.851], ["H", "2i", 0.0366, 0.7094, 0.2906], ["H", "2i", 0.1063, 0.3541, 0.0813], ["H", "2i", 0.1022, 0.5166, 0.372], ["H", "2i", 0.1043, 0.763, 0.489], ["H", "2i", 0.1153, 0.8508, 0.6692], ["H", "2i", 0.14, 0.7205, 0.0764], ["H", "2i", 0.2156, 1.0204, 0.6187], ["H", "2i", 0.2979, 0.5396, 0.003], ["H", "2i", 0.3222, 0.1343, 0.2199], ["H", "2i", 0.3506, 0.3037, 0.5707], ["H", "2i", 0.395, 0.6545, 0.0997], ["H", "2i", 0.392, 0.7289, 0.2828], ["H", "2i", 0.4483, 0.5378, 0.3662], ["H", "2i", 0.4503, 0.966, 0.3071], ["H", "2i", 0.4517, 0.3665, 0.2006], ["O", "2i", 0.1357, 0.2025, 0.4287], ["O", "2i", 0.4045, 0.688, 0.7911], ["N", "2i", 0.2189, 0.5027, 0.1896], ["N", "2i", 0.2533, 0.74, 0.4618], ["F", "2i", 0.0833, 0.9429, 0.8844], ["F", "2i", 0.2421, 0.1326, 0.8295], ["F", "2i", 0.3596, 0.9347, 0.9567]], "relaxed_in": "r²SCAN+rVV10", "starting_structure": "a measured one from the Crystallography Open Database"}, "values": {"filled_shells": {"C 2p": {"electrons_per_atom": 2.7, "centre_eV": -5.57, "lower_mark_eV": -9.3, "upper_mark_eV": -2.5}, "H 1s": {"electrons_per_atom": 0.7, "centre_eV": -5.6, "lower_mark_eV": -9.9, "upper_mark_eV": -2.7}, "O 2p": {"electrons_per_atom": 4.7, "centre_eV": -3.51, "lower_mark_eV": -8.0, "upper_mark_eV": -0.7}, "N 2p": {"electrons_per_atom": 3.5, "centre_eV": -4.98, "lower_mark_eV": -10.2, "upper_mark_eV": -0.5}, "F 2p": {"electrons_per_atom": 5.1, "centre_eV": -6.44, "lower_mark_eV": -9.9, "upper_mark_eV": -4.7}}, "shares_within_0.3_eV_of_the_valence_band_top_percent": {"C 2p": 47, "N 2p": 28, "O 2p": 19, "H 1s": 4, "the rest": 2}, "shares_within_0.3_eV_of_the_conduction_band_bottom_percent": {"C 2p": 59, "O 2p": 16, "N 2p": 13, "H 1s": 7, "the rest": 5}, "shares_of_the_highest_filled_state_percent": {"C 2p": 47, "N 2p": 27, "O 2p": 20, "H 1s": 4, "the rest": 1}, "shares_of_the_lowest_empty_state_percent": {"C 2p": 59, "O 2p": 16, "N 2p": 12, "H 1s": 7, "the rest": 6}}, "ground_state": {"method": "r²SCAN+rVV10", "program": "our DFT code", "energy_above_hull_meV_per_atom": 231, "magnetic_order": "none"}, "notes_on_the_results": {"notes": ["What a shell has below the lowest energy that is counted, as in the 2s bands of N, O and F, is left out, so its count can be short. That limit may run through a band here, so the marks and centres of N 2p may depend on it.", "The remaining notes are on the crystal's structure and ground state.", "Its volume ends 6% smaller than in the measured structure from which it began. The calculation leaves out thermal and zero-point expansion."]}, "run_times": {"this_property": ["Our DFT code, r²SCAN+rVV10 single point with density of states (70 atoms, 48 k-points, 315-point k-mesh for the density of states): 4.0 min on 16 vCPUs (Intel Xeon)."]}}